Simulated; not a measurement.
{"formula": "MgGaF5", "space_group": "C222_1", "property": "refractive index and optical absorption", "method": {"name": "r²SCAN by independent particles, moved to HSE06's gap, without excitons, local fields, phonons or spin–orbit coupling", "program": "dft", "known_error": "In our tests on 54 crystals with direct gaps over 1.2 eV, it missed the refractive index measured below the gap by 3% on average, while Abbe numbers were about a quarter too high, and absorption near the edge was often only half the measured."}, "notes": ["The onsets rest on HSE06's gap, which is too narrow in such halides, and leave out excitons, which lower a real edge and so take back part of that error. In our tests on five, that gap lay from 1.5 eV under the measured edge of absorption to 0.3 above it.", "The remaining notes are on the crystal's structure and ground state.", "The gap of a halide in r²SCAN is typically 25 to 35% too narrow, by our tests."], "structure": {"cell": {"a": 4.744, "b": 14.141, "c": 4.575}, "sites": [["Mg", "4b", 0, 0.1887, 0.25], ["Ga", "4b", 0, 0.4083, 0.25], ["F", "4a", 0.6626, 0, 0], ["F", "8c", 0.1716, 0.3026, 0.0338], ["F", "8c", 0.1953, 0.1018, 0.9973]], "relaxed_in": "r²SCAN", "starting_structure": "a calculated one, made by putting other elements into a structure from the Materials Project or the Crystallography Open Database and relaxing it with the learned potential PET-OMat"}, "values": {"refractive_index_at_long_wavelengths": 1.43, "electronic_permittivity": 2.05, "refractive_index_at_589_nm": 1.44, "birefringence_at_long_wavelengths": 0.007, "birefringence_at_589_nm": 0.007, "abbe_number": 110, "onset_of_direct_absorption_at_1_per_μm_eV": 8.45, "onset_above_band_gap_eV": 0.11, "onset_of_direct_absorption_at_10_per_μm_eV": 9.04, "direct_absorption_at_589_nm_per_μm": 0, "efficiency_of_an_ideal_solar_cell_0.5_μm_thick_by_direct_absorption_percent": 0.0}, "ground_state": {"method": "r²SCAN", "program": "dft", "energy_above_hull_meV_per_atom": 17, "magnetic_order": "none"}, "notes_on_the_results": {"notes": ["Every transition is moved up by 1.51 eV, which makes the least direct gap 8.44 eV, as in HSE06. The band gap in HSE06 is 8.34 eV, and without phonons nothing is absorbed between the two.", "The transition across r²SCAN's least direct gap, at Γ, is allowed: its Kane energy 2|p|²/m is 4.19 eV, as a mean over polarisations (3.5 along a, 4.6 along b and 4.5 along c). That is summed over the 4 transitions within about 0.03 eV of the lowest.", "The polarisations' onsets lie close together: their spread, from where one reaches 1 per μm to where all do, is 0.01 eV.", "Up to 15 eV, the mean ε₂, smoothed, has peaks of 0.93 at 11.3 eV and 1.6 at 14.2 eV."]}, "run_times": {"this_property": ["HSE06 single point with band energies (14 atoms, 36 k-points, bands at 3 k-points): 23 s on 16 vCPUs (AMD EPYC).", "r²SCAN single point with independent-particle optics, 2 runs (14 atoms, 96 k-points): 19 s (1 k-point for the optics, 29 empty bands) and 2.9 min (41 empty bands) on 4 vCPUs (AMD EPYC).", "Together these used 19 vCPU-minutes."]}}